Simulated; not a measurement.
{"formula": "Zr4Zn2In5", "space_group": "P2/m", "property": "electric field gradients and quadrupole couplings", "method": {"name": "r²SCAN", "program": "dft", "known_error": "In our tests on 74 crystals, 83 quadrupole couplings of various elements lay typically 10% from the measured ones, and within 25% four times in five, though small ones can be far off."}, "notes": ["The gradients are for atoms at rest. Vzz is the tensor's principal value of largest size. A coupling is the size of eQVzz/h, for the isotope's tabulated quadrupole moment Q (Stone, IAEA, INDC(NDS)-0833, 2021). A site's number counts its element's sites in the structure's order.", "Spin–orbit coupling is left out, which can move the gradients at and beside In. In our tests it moved some heavy elements' by next to nothing, and Bi's in Bi₂Se₃ by over half."], "caution": "Some of these results are doubtful; see the notes after them.", "structure": {"cell": {"a": 7.482, "b": 3.221, "c": 9.551, "beta": 94.85}, "sites": [["Zr", "2m", 0.2461, 0, 0.557], ["Zr", "2m", 0.3322, 0, 0.1271], ["Zn", "2n", 0.4377, 0.5, 0.3709], ["In", "1b", 0, 0.5, 0], ["In", "2n", 0.0615, 0.5, 0.3099], ["In", "2n", 0.3197, 0.5, 0.8397]], "relaxed_in": "r²SCAN", "starting_structure": "a calculated one, made by putting other elements into a structure from the Materials Project or the Crystallography Open Database and relaxing it with the learned potential PET-OMat"}, "values": {"sites": {"Zr1": {"Vzz_1e21_V_per_m2": -9.58, "asymmetry": 0.31, "isotope": "91Zr", "quadrupole_coupling_size_MHz": 40.8, "highest_NQR_line_MHz": 12.0}, "Zr2": {"Vzz_1e21_V_per_m2": -7.05, "asymmetry": 0.32, "isotope": "91Zr", "quadrupole_coupling_size_MHz": 30.0, "highest_NQR_line_MHz": 8.82}, "Zn": {"Vzz_1e21_V_per_m2": -1.51, "asymmetry": 0.59, "isotope": "67Zn", "quadrupole_coupling_size_MHz": 4.46, "highest_NQR_line_MHz": 1.26}, "In1": {"Vzz_1e21_V_per_m2": -14.9, "asymmetry": 0.4, "Vzz_axis": "at 58° to its shortest bond (to In)", "isotope": "115In", "quadrupole_coupling_size_MHz": 278, "highest_NQR_line_MHz": 45.7}, "In2": {"Vzz_1e21_V_per_m2": -6.94, "asymmetry": 0.27, "Vzz_axis": "at 45° to its shortest bond (to Zn)", "isotope": "115In", "quadrupole_coupling_size_MHz": 130, "highest_NQR_line_MHz": 21.5}, "In3": {"Vzz_1e21_V_per_m2": -7.49, "asymmetry": 0.31, "Vzz_axis": "at 50° to its shortest bond (to Zn)", "isotope": "115In", "quadrupole_coupling_size_MHz": 140, "highest_NQR_line_MHz": 23.1}}}, "ground_state": {"method": "r²SCAN", "program": "dft", "energy_above_hull_meV_per_atom": 13, "magnetic_order": "none"}, "notes_on_the_results": {"notes": ["By Löwdin's projections, In1's p orbital along the axis of Vzz holds 0.88 electrons, and the two across it 0.67 each on average; In2's p orbital along the axis of Vzz holds 0.90 electrons, and the two across it 0.76 each on average; In3's p orbital along the axis of Vzz holds 0.90 electrons, and the two across it 0.76 each on average. These counts move charge from anions to cations, so they compare only between sites with like neighbours, and to about 0.03 electron. In our tests such counts followed large changes of a gradient, but not always those of about 10%.", "At Zr1, Zr2 and Zn, a coarser mesh of k-points may change the gradient by up to a quarter, or by 0.04 × 10²¹ V/m² where it is small."]}, "run_times": {"this_property": ["r²SCAN single point with electric field gradients, 2 runs (11 atoms): 15 s (400 k-points) and 22 s (840 k-points) on 16 vCPUs (AMD EPYC).", "r²SCAN single point (11 atoms, 400 k-points): 19 s on 16 vCPUs (AMD EPYC).", "Together these used 15 vCPU-minutes."]}}